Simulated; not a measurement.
{"material": "amorphous SiO₂/largely crystalline HfO₂ with an oxide layer of 75% Gd and 25% B", "family": "dipole layers between amorphous silica and largely crystalline hafnia", "design": {"dopant": "B", "codopant": "Gd", "share": 75}, "added_cations_1e14_per_cm2": {"B": 1.81, "Gd": 5.44}, "method": "Learned potentials made this structure. NEP89 quenched the two films, and PET-MAD relaxed them, and then, with every mass set to 25 u, melted the middle of the stack at 5000 K, held it at 3200 K for 4.5 ps, cooled it to 1400 K in 9 ps and then to 100 K, and relaxed it. r²SCAN in VASP at 420 eV (PAW, Γ point, dipole correction) then relaxed it for up to 12 steps, towards 0.12 eV/Å. Atoms tagged 0 stayed where the potentials put them, and those tagged 2 moved as one body. A threshold shift is the vacuum step of a blank, which is the same stack with a layer of HfO₂, less this stack's. The learned potential is poor for open 4f shells, so it melted Y in place of Gd, and only the DFT relaxation tells the two apart. There Gd is trivalent, with its 4f electrons held in the core, so their levels are left out of the gap. Our DFT code has no PAW file of Eu, Gd or Yb with 4f in the core, so VASP calculated these cells. The undoped ones are our DFT code's.", "check_against_measurements": "This method missed its check: for six elements, differences between mean shifts were 0.32 V off, where 0.25 was allowed and predicting no change gives 0.44. That supports a large change's direction, and not its size. The other quantities are unchecked. No measured shift was compared for B. Measured with Gd alone, in other stacks: about −0.35 V from a cap of unknown dose, though +0.11 V without the gate's silicon overlayer (Caraveo-Frescas et al., Applied Physics Letters, 2012).", "limits": "There is no silicon channel, gate metal or fixed charge, and the layer was put at the interface by hand. The potentials have no explicit long-range electrostatics. PET-MAD's energies favour large dipoles more than r²SCAN's do, so it probably exaggerates differences between layers. The slab's free faces can set its gap. The melt's height is fixed by an assumed volume for each oxide, which the added thickness mostly repeats.", "note": "This is one small glass. Its step scatters from glass to glass by 0.6 to 1.2 V, depending on the layer, so only the mean of many is a prediction. A state's shares are of its weight inside VASP's PAW spheres, and another division would give other shares.", "zero_of_the_shifts": "The blank only adds HfO₂ to HfO₂, which should shift nothing, yet its vacuum step lies 0.26 ± 0.05 V from that of the stack with no layer, for an unknown cause. So the zero of these shifts is unsure by about that much, and those from the blank were mostly more negative than the measured ones.", "threshold_shift_of_all_cells_V": {"mean": -0.361, "standard_error": 0.087, "cells": 128, "mean_from_the_stack_with_no_layer": -0.096}, "r2SCAN": {"vacuum_step_hafnia_less_silica_eV": -0.711, "slab_gap_eV": 4.13, "highest_filled_state_shares": {"Si": 0.0, "O": 0.88, "Hf": 0.11, "Gd": 0.0, "B": 0.0}, "lowest_empty_state_shares": {"Si": 0.0, "O": 0.2, "Hf": 0.79, "Gd": 0.01, "B": 0.0}, "threshold_shift_V": -0.685, "largest_force_left_eV_per_angstrom": 0.213, "dopants": {"B": {"effective_coordination_number": 2.93, "oxygen_bond_angstrom": 1.374, "share_of_its_oxygens_on_Si": 0.33, "share_of_its_oxygens_on_Hf": 0.5}, "Gd": {"effective_coordination_number": 5.12, "oxygen_bond_angstrom": 2.269, "share_of_its_oxygens_on_Si": 0.32, "share_of_its_oxygens_on_Hf": 0.64}}, "Si_O_Si_bridges": 43, "oxygens_on_one_Si": 10, "O_O_bonds": 0}, "structure_from_the_learned_potentials": {"cell_angstrom": [10.5, 10.5, 29.0], "elements": "Si O O Si O O O O O O O O O O Si O O O O Si O Si O Si O O O Si O O Si O Si Si O O O O O Si O O Si Si Si Si Si O O O O O O Si Si O O O Si Si Si Si O O O O O O Si Si O O O O Hf O O Hf Hf O O Hf O O O O O Hf Hf O O Hf Hf O O Hf O O O O O Hf O O O Hf Hf Hf O O Hf O O O Hf O O O O O O O O Hf O Hf Hf Hf Hf O O O O O O O O Hf Hf Hf Hf O O O O Gd B O Gd O O Gd O O Gd B O Gd O O O O O Gd", "tags": "10011111001101001000000010101101100110010001010000011001001111001111100122122122222111111222112121112121222112121222112211221121211122121222111111111111111111111111", "positions_angstrom": [[5.587, 4.803, 9.745], [6.033, 1.217, 6.323], [3.886, 8.082, 8.639], [2.972, 3.554, 10.829], [0.877, 1.332, 12.179], [0.424, 6.632, 11.851], [10.203, 0.257, 9.955], [6.548, 3.511, 9.763], [4.447, 2.524, 8.05], [1.002, 2.716, 5.286], [3.11, 3.702, 12.43], [7.879, 1.797, 11.254], [8.086, 0.843, 8.009], [1.587, 7.782, 9.82], [3.244, 1.565, 8.579], [6.092, 9.52, 7.855], [1.664, 4.39, 10.416], [9.304, 9.105, 8.058], [6.905, 5.936, 6.052], [1.547, 9.244, 5.89], [5.449, 5.414, 8.302], [9.769, 4.477, 8.519], [0.288, 3.91, 7.419], [2.596, 6.413, 6.013], [5.634, 8.006, 12.738], [10.462, 9.365, 5.611], [7.8, 9.9, 10.178], [6.982, 0.121, 7.025], [7.641, 6.675, 12.963], [4.139, 4.424, 10.208], [2.14, 1.703, 5.901], [0.131, 4.298, 12.532], [6.862, 5.389, 12.221], [4.805, 9.402, 8.826], [7.857, 9.764, 5.957], [9.076, 3.237, 9.367], [5.815, 4.96, 13.405], [8.753, 5.523, 7.829], [1.642, 5.239, 5.415], [3.432, 10.398, 14.529], [5.622, 3.816, 6.15], [9.032, 7.354, 5.994], [8.516, 5.862, 6.265], [7.81, 0.221, 11.588], [4.952, 2.414, 6.499], [0.117, 0.08, 11.576], [9.152, 8.893, 6.422], [4.192, 6.049, 5.994], [2.104, 0.169, 5.349], [2.278, 7.878, 5.308], [9.487, 4.816, 5.404], [2.929, 2.084, 10.092], [0.989, 9.235, 11.844], [5.515, 5.344, 6.666], [2.284, 7.912, 8.39], [4.997, 9.456, 10.487], [2.138, 6.531, 7.568], [2.01, 1.713, 7.537], [8.909, 10.321, 9.051], [1.553, 7.788, 11.444], [0.436, 5.117, 11.156], [7.934, 3.205, 10.52], [3.814, 0.082, 8.417], [1.738, 9.137, 7.494], [10.083, 5.414, 9.823], [9.176, 10.34, 12.365], [6.135, 5.866, 10.859], [3.908, 10.025, 12.983], [5.173, 9.472, 12.11], [0.465, 4.179, 5.828], [3.65, 2.209, 5.552], [2.861, 7.247, 12.189], [7.305, 10.093, 23.647], [2.057, 3.082, 23.665], [2.952, 8.238, 19.568], [2.057, 10.086, 23.653], [4.5, 6.579, 23.714], [1.657, 8.091, 16.021], [5.93, 3.082, 22.173], [9.744, 3.086, 23.711], [7.304, 3.089, 23.641], [0.684, 10.087, 22.181], [9.746, 6.589, 23.705], [0.016, 1.813, 17.926], [10.335, 9.379, 16.954], [3.105, 4.254, 15.164], [6.876, 8.687, 17.342], [6.859, 2.54, 18.155], [8.903, 5.405, 19.777], [2.057, 6.589, 23.663], [4.501, 3.077, 23.709], [0.686, 3.088, 22.19], [1.619, 4.855, 19.372], [5.556, 3.608, 17.099], [10.07, 4.837, 21.895], [0.604, 0.615, 16.399], [2.093, 8.334, 21.701], [0.618, 10.032, 19.998], [5.868, 10.107, 20.132], [2.272, 4.343, 17.376], [7.341, 8.336, 21.696], [6.846, 8.532, 19.302], [10.068, 8.338, 21.889], [8.147, 2.493, 16.712], [2.096, 4.839, 21.708], [8.599, 8.337, 23.278], [3.349, 1.329, 23.286], [4.605, 1.135, 19.725], [4.557, 8.36, 18.478], [7.343, 4.844, 21.692], [1.513, 1.327, 19.362], [4.5, 10.079, 23.711], [8.649, 7.216, 19.145], [9.746, 10.087, 23.704], [8.596, 1.337, 23.275], [7.34, 1.338, 21.689], [3.101, 10.324, 19.755], [6.167, 6.695, 20.09], [10.069, 1.34, 21.891], [4.813, 1.33, 21.89], [1.898, 9.85, 15.01], [3.221, 6.112, 19.542], [4.818, 4.833, 21.898], [3.349, 8.329, 23.287], [10.196, 4.713, 18.344], [5.22, 8.128, 16.549], [8.596, 4.837, 23.278], [9.995, 8.789, 18.871], [5.931, 10.083, 22.179], [0.831, 3.132, 20.125], [5.368, 1.181, 17.891], [0.479, 6.376, 20.091], [2.093, 1.342, 21.701], [4.817, 8.331, 21.896], [5.768, 2.917, 19.989], [7.306, 6.588, 23.657], [6.472, 10.412, 12.424], [0.687, 6.588, 22.186], [5.936, 6.583, 22.184], [3.352, 4.83, 23.291], [9.816, 3.546, 16.669], [5.5, 6.185, 17.123], [3.191, 2.544, 19.115], [7.558, 4.408, 18.756], [2.254, 0.794, 17.41], [9.841, 5.861, 13.977], [6.568, 7.434, 13.572], [7.991, 4.306, 11.779], [6.548, 5.042, 15.695], [8.443, 9.8, 19.238], [6.37, 7.279, 14.882], [5.186, 5.163, 19.028], [0.14, 2.193, 15.285], [8.678, 4.874, 15.537], [3.699, 5.852, 13.571], [2.071, 4.547, 16.021], [1.654, 8.008, 18.101], [3.724, 2.373, 16.784], [0.813, 4.724, 15.498], [0.292, 7.382, 14.948], [3.199, 1.5, 14.725], [3.304, 7.17, 15.415], [4.476, 9.769, 15.57], [1.512, 2.734, 13.597]]}, "structure_after_r2SCAN": {"cell_angstrom": [10.5, 10.5, 29.0], "elements": "Si O O Si O O O O O O O O O O Si O O O O Si O Si O Si O O O Si O O Si O Si Si O O O O O Si O O Si Si Si Si Si O O O O O O Si Si O O O Si Si Si Si O O O O O O Si Si O O O O Hf O O Hf Hf O O Hf O O O O O Hf Hf O O Hf Hf O O Hf O O O O O Hf O O O Hf Hf Hf O O Hf O O O Hf O O O O O O O O Hf O Hf Hf Hf Hf O O O O O O O O Hf Hf Hf Hf O O O O Gd B O Gd O O Gd O O Gd B O Gd O O O O O Gd", "tags": "10011111001101001000000010101101100110010001010000011001001111001111100122122122222111111222112121112121222112121222112211221121211122121222111111111111111111111111", "positions_angstrom": [[5.704, 4.786, 9.71], [6.033, 1.217, 6.323], [3.886, 8.082, 8.639], [3.042, 3.592, 10.783], [0.954, 1.304, 12.056], [0.531, 6.588, 11.816], [10.226, 0.246, 9.918], [6.637, 3.477, 9.678], [4.447, 2.524, 8.05], [1.002, 2.716, 5.286], [3.107, 3.742, 12.378], [7.888, 1.754, 11.218], [8.086, 0.843, 8.009], [1.549, 7.791, 9.786], [3.244, 1.565, 8.579], [6.092, 9.52, 7.855], [1.797, 4.488, 10.286], [9.304, 9.105, 8.058], [6.905, 5.936, 6.052], [1.547, 9.244, 5.89], [5.449, 5.414, 8.302], [9.769, 4.477, 8.519], [0.288, 3.91, 7.419], [2.596, 6.413, 6.013], [5.784, 7.926, 12.616], [10.462, 9.365, 5.611], [7.838, 9.863, 10.176], [6.982, 0.121, 7.025], [7.828, 6.651, 12.817], [4.313, 4.422, 10.332], [2.14, 1.703, 5.901], [0.223, 4.224, 12.402], [7.03, 5.401, 12.067], [4.805, 9.402, 8.826], [7.857, 9.764, 5.957], [9.15, 3.189, 9.333], [5.937, 4.97, 13.196], [8.753, 5.523, 7.829], [1.642, 5.239, 5.415], [3.481, 10.297, 14.366], [5.622, 3.816, 6.15], [9.032, 7.354, 5.994], [8.516, 5.862, 6.265], [7.858, 0.185, 11.584], [4.952, 2.414, 6.499], [0.162, 0.055, 11.525], [9.152, 8.893, 6.422], [4.192, 6.049, 5.994], [2.104, 0.169, 5.349], [2.278, 7.878, 5.308], [9.487, 4.816, 5.404], [2.961, 2.118, 10.077], [1.01, 9.207, 11.822], [5.515, 5.344, 6.666], [2.284, 7.912, 8.39], [5.083, 9.441, 10.441], [2.138, 6.531, 7.568], [2.01, 1.713, 7.537], [8.919, 10.318, 9.042], [1.606, 7.782, 11.404], [0.54, 5.106, 11.078], [8.001, 3.144, 10.469], [3.814, 0.082, 8.417], [1.738, 9.137, 7.494], [10.112, 5.404, 9.804], [9.235, 10.328, 12.343], [6.374, 5.901, 10.687], [3.969, 9.891, 12.855], [5.268, 9.387, 12.046], [0.465, 4.179, 5.828], [3.65, 2.209, 5.552], [2.971, 7.281, 12.051], [7.586, 9.894, 23.315], [2.338, 2.882, 23.333], [3.241, 8.068, 19.344], [2.338, 9.887, 23.32], [4.782, 6.379, 23.382], [1.957, 8.027, 15.847], [6.21, 2.883, 21.841], [10.026, 2.886, 23.379], [7.586, 2.89, 23.309], [0.965, 9.888, 21.849], [10.027, 6.39, 23.372], [0.152, 1.615, 17.783], [10.577, 9.038, 16.762], [3.259, 4.183, 15.021], [7.094, 8.686, 17.061], [7.012, 2.329, 17.827], [8.937, 5.234, 19.469], [2.338, 6.39, 23.331], [4.782, 2.877, 23.376], [0.968, 2.889, 21.858], [1.765, 4.736, 19.131], [5.723, 3.44, 16.818], [10.351, 4.637, 21.563], [0.59, 0.394, 16.271], [2.374, 8.135, 21.369], [0.926, 9.799, 19.716], [6.183, 9.924, 19.811], [2.472, 4.23, 17.24], [7.622, 8.137, 21.364], [7.184, 8.348, 18.984], [10.349, 8.139, 21.557], [8.343, 2.135, 16.467], [2.377, 4.64, 21.376], [8.88, 8.138, 22.946], [3.63, 1.13, 22.954], [4.865, 0.912, 19.44], [4.863, 8.139, 18.297], [7.624, 4.645, 21.36], [1.753, 1.11, 19.102], [4.781, 9.88, 23.379], [8.86, 6.965, 18.637], [10.027, 9.888, 23.372], [8.877, 1.138, 22.943], [7.621, 1.138, 21.357], [3.383, 10.12, 19.458], [6.57, 6.412, 19.772], [10.35, 1.141, 21.559], [5.094, 1.131, 21.558], [1.946, 9.764, 14.775], [3.409, 5.962, 19.333], [5.1, 4.634, 21.566], [3.63, 8.129, 22.955], [10.371, 4.508, 18.185], [5.428, 8.044, 16.352], [8.878, 4.637, 22.946], [10.355, 8.4, 18.69], [6.212, 9.883, 21.846], [1.155, 2.946, 19.829], [5.56, 0.978, 17.58], [0.65, 6.338, 19.774], [2.374, 1.142, 21.369], [5.098, 8.131, 21.564], [6.036, 2.713, 19.682], [7.587, 6.389, 23.325], [6.532, 10.353, 12.423], [0.968, 6.388, 21.854], [6.216, 6.384, 21.852], [3.633, 4.631, 22.959], [9.917, 3.326, 16.534], [5.74, 6.092, 16.918], [3.452, 2.26, 18.812], [7.793, 4.174, 18.339], [2.325, 0.565, 17.145], [9.952, 5.734, 13.891], [6.751, 7.396, 13.442], [8.109, 4.255, 11.698], [6.663, 4.902, 15.45], [8.825, 9.474, 19.044], [6.625, 7.26, 14.751], [5.316, 4.967, 18.758], [0.183, 1.952, 15.147], [8.808, 4.652, 15.412], [3.794, 5.806, 13.404], [2.223, 4.384, 15.888], [1.967, 7.818, 17.878], [3.887, 2.165, 16.546], [0.939, 4.397, 15.374], [0.802, 7.028, 14.77], [3.321, 1.404, 14.485], [3.621, 7.118, 15.261], [4.482, 9.67, 15.467], [1.579, 2.653, 13.549]]}, "run_times": ["melt and quench of 2 cells with the learned potential PET-MAD, 64 runs (164 atoms): 2,567 to 9,556 s each on 4 vCPUs (AMD EPYC, Intel Xeon).", "r²SCAN relaxation in VASP, 128 runs (164 atoms): 756 to 5,720 s each on 16 vCPUs (AMD EPYC, Intel Xeon).", "HSE06 single point in VASP, 4 runs (164 atoms): 1,456 to 2,248 s each on 16 vCPUs (AMD EPYC, Intel Xeon)."]}